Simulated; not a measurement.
{"formula": "La2SiO4Se", "space_group": "Pbcm", "property": "Bader charges", "method": {"name": "r²SCAN, with Bader's analysis of the density", "program": "our DFT code", "known_error": "In our tests on over 100 crystals, our DFT code's and VASP's mean charges of an element differed by 0.01 e in the median, and by about 0.3 e at most, in perchlorates, where our DFT code's match a calculation with all the electrons."}, "notes": ["A Bader charge is not an oxidation state: in a salt it's usually smaller, and in an alloy it also counts how the atoms share the space.", "Our own script averages the atoms' charges, and gives any maximum of the density on a bond between two like atoms of a non-metal or metalloid to those atoms.", "The remaining notes are on the crystal's structure and ground state.", "The gap in r²SCAN is typically 20 to 30% too narrow, by our tests."], "structure": {"cell": {"a": 6.303, "b": 7.346, "c": 11.221}, "sites": [["La", "4c", 0.1067, 0.25, 0], ["La", "4d", 0.3754, 0.5381, 0.25], ["Si", "4c", 0.6114, 0.25, 0], ["O", "8e", 0.2341, 0.5789, 0.0325], ["O", "8e", 0.4529, 0.2313, 0.6154], ["Se", "4d", 0.0803, 0.8989, 0.25]], "relaxed_in": "r²SCAN", "starting_structure": "a calculated one from the Materials Project"}, "values": {"mean_charges_e": {"La": 2.14, "Si": 3.3, "O": -1.58, "Se": -1.27}, "mean_basin_volumes_Å3": {"La": 18.9, "Si": 2.8, "O": 14.0, "Se": 33.5}}, "ground_state": {"method": "r²SCAN", "program": "our DFT code", "energy_above_hull_meV_per_atom": 0, "magnetic_order": "none"}, "run_times": {"this_property": ["Our DFT code, r²SCAN single point with Bader charges (32 atoms, 90 k-points): 21 s on 16 vCPUs (AMD EPYC)."]}}